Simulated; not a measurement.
{"material": "A free film of tetragonal (P4₂/nmc) HfO2 with (101) faces, 6 layers of cations thick, at its crystal's own lattice, bare, doped with 1 × (1 Al for Hf and 1 interstitial H) in the cell", "series": ["A free film of HfO2, 6 layers of cations thick, with 4 in each, at its crystal's own lattice, doped with 1 × (1 Al for Hf and 1 interstitial H) in the cell. What changes is the phase and its face.", "A free film of tetragonal (P4₂/nmc) HfO2 with (101) faces, 6 layers of cations thick, at its crystal's own lattice, bare, doped with 1 × (a dopant's neutral group) in the cell. What changes is the dopant.", "A free film of a compound in the phase tetragonal (P4₂/nmc) with (101) faces, 6 layers of cations thick, at its crystal's own lattice, bare, doped with 1 × (1 Al for the host's cation and 1 interstitial H) in the cell. What changes is the compound.", "A free film of tetragonal (P4₂/nmc) HfO2 with (101) faces, 6 layers of cations thick, at its crystal's own lattice, with both faces ended alike, doped with 1 × (1 Al for Hf and 1 interstitial H) in the cell. What changes is the ending."], "method": "Plane-wave PAW DFT in VASP 6.6.1, with static nuclei and a 600 eV cutoff, on a neutral periodic film of Hf23AlO48H with 14 Å of vacuum and a dipole correction. It was cut from the crystal's r²SCAN+rVV10 structure (indexed on a cell of 3.565, 3.565 and 5.157 Å at 90.0°, 90.0° and 90.0°), with a face of 7.131 × 7.212 Å at 60.4°. Energies are on a 1×2 k-mesh that is shifted off Γ. Levels are on a 2×2 one with Γ, which can miss a band's edge, and so are HSE06's energies, as differences from r²SCAN+rVV10's. One-shot HSE06 is HSE06's energy and levels on r²SCAN+rVV10's orbitals, without self-consistency. There is no vibrational energy, substrate or electrode. The cell has 24 cation sites, 4 in each layer, so the dopants aren't dilute. At each depth the learned potential PET-MAD, with an electrostatic term of ours, searched their sites and surroundings, from the undoped film's r²SCAN+rVV10 structure. The dopants stay in the named layers of cations, or for an anion beside them, and anything that only balances their charge may lie about a layer further. The middle is only 2 layers under a face's, so it isn't the bulk. It is both central layers, which dopants may share, so the sign of the vacuum's step there can depend on which the search took. r²SCAN+rVV10 relaxed the lowest few, with every atom free and steps from PET-MAD, and the other functionals' values are single points on the lowest that keeps the phase, or failing that the lowest. For the solution energy the undoped film takes up 1 cation of corundum and 0.5 H2O and gives off 1 cation of monoclinic HfO2, with molecules as free ones at 0 K. By our own mark, a doped film keeps its phase if the bonds of the half of its cations that lie furthest from the dopants are, as vectors, within 0.16 Å of the undoped film's on average.", "known_errors": ["r²SCAN+rVV10's segregation energies, against 4 estimated from annealed surfaces (Y in ZrO2 and Al2O3, Ca in MgO and Mg in Al2O3): 143% off on average (our mark is 50%), and 3 are too large in size; 4 of 4 have the right sign. This missed our marks. Their trends across dopants, and the solution energies, are unchecked.", "The crystals' ionisation energies in HSE06, one-shot or self-consistent, against 9 from photoemission on oxides and GaN: 7% off on average (our mark is 10%), and 3 are too large in size; the changes between them are 71% off (mark 50%), and 24 of 27 go the right way. This missed our marks.", "A search with twice the effort, from another seed, found a lower form, by over 0.05 eV a cell, in 3 of 35 of the dopants' depths that keep their phase. The largest gain was 1.05 eV a cell, or 70% of their mean solution energy.", "In PBEsol, Quantum ESPRESSO's energies for each area differ from VASP's by 1.1% on average, in 82 of our bare films.", "On average over the 348 of our bare HfO2 films that had both, one-shot HSE06 differs from self-consistent HSE06 by 0.3% in the energy for each area, +0.05 eV (+0.6%) in the ionisation energy and +0.13 eV (+2.5%) in the gap.", "Another code, our DFT code, with its own PAW files, puts the polar, antipolar and tetragonal crystals' r²SCAN+rVV10 energies over the monoclinic's within 2.1 meV per cation of VASP's, and within 3.5%.", "A dopant's own empty level may be further off. One-shot gaps are wider than self-consistent ones by 10% in TiO2, 32% in CeO2, and within 5% of them in our other compounds that had both.", "A doped film often has several nearly tied forms, and which is lowest can change the vacuum's step by 1 eV, or as much as its whole size."], "doubts": ["Some of these results are doubtful; see the notes after them."], "thickness_at_the_crystal's_density_nm": 1.76, "segregation_energy_eV_per_Al": {"about": "The film's energy with the dopants there, over that with them in its middle.", "in the top layer": {"r²SCAN+rVV10": -2.259, "r²SCAN": -2.396, "PBEsol": -1.981, "LDA": -1.764, "one-shot HSE06": -2.574, "methods_agree_on_the_sign": "yes"}, "in the second layer": {"r²SCAN+rVV10": -0.46, "r²SCAN": -0.452, "PBEsol": -0.396, "LDA": -0.342, "one-shot HSE06": -0.432, "methods_agree_on_the_sign": "yes"}}, "about_the_edges": "Against the vacuum beside each face. The film's own edges are its last filled and first empty levels, wherever in the film they lie.", "the_undoped_film's_own_edges_eV": {"r²SCAN+rVV10": {"top": {"ionisation_energy": 7.16, "electron_affinity": 2.4}, "bottom": {"ionisation_energy": 7.15, "electron_affinity": 2.4}, "gap": 4.76}, "one-shot HSE06": {"top": {"ionisation_energy": 7.91, "electron_affinity": 1.93}, "bottom": {"ionisation_energy": 7.9, "electron_affinity": 1.93}, "gap": 5.97}}, "about_the_sites": "Coordinations are Hoppe's effective ones, with their weighted bond lengths, and charges are Bader's.", "with_the_dopants": {"in the top layer": {"search": "PET-MAD relaxed 601 starts, of which 200 left the phase, and r²SCAN+rVV10 relaxed 7. Of PET-MAD's starts, 5 came from the forms that like dopants or hosts take. The others ended +0.00 (out of the phase), +0.00 (out of the phase), +0.00 (out of the phase), +0.06 (out of the phase), +0.07 (out of the phase) and +0.10 (out of the phase) eV from this one.", "r²SCAN+rVV10_change_in_the_bonds_far_from_them_A": 0.49, "that_change_in_each_layer_from_the_top_A": [0.64, 0.52, 0.47, 0.48, 0.49, 0.5], "solution_energy_eV_per_Al": {"r²SCAN+rVV10": -1.116, "r²SCAN": -1.321, "PBEsol": -0.975, "LDA": -0.729, "one-shot HSE06": -1.437, "methods_agree_on_the_sign": "yes"}, "change_from_the_undoped_film_in_the_top's_vacuum_over_the_bottom's_eV": {"r²SCAN+rVV10": -2.78, "r²SCAN": -2.78, "PBEsol": -2.56, "LDA": -2.57}, "the_film's_own_edges_eV": {"r²SCAN+rVV10": {"top": {"ionisation_energy": 4.47, "electron_affinity": 1.64}, "bottom": {"ionisation_energy": 7.25, "electron_affinity": 4.42}, "gap": 2.83}, "one-shot HSE06": {"top": {"ionisation_energy": 5.22, "electron_affinity": 1.31}, "bottom": {"ionisation_energy": 7.99, "electron_affinity": 4.08}, "gap": 3.91}}, "r²SCAN+rVV10_sites": [{"what": "Al", "depth_under_the_top_layer_A": 0.42, "coordination": 4.9, "bond_A": 1.869, "bader_charge_e": 2.5}, {"what": "H", "depth_under_the_top_layer_A": -2.07, "distances_to_those_before_A": [4.38]}]}, "in the second layer": {"search": "PET-MAD relaxed 621 starts, of which 189 left the phase, and r²SCAN+rVV10 relaxed 4. Of PET-MAD's starts, 3 came from the forms that like dopants or hosts take. The others ended -0.55 (out of the phase), +0.07 and +0.10 eV from this one.", "r²SCAN+rVV10_change_in_the_bonds_far_from_them_A": 0.03, "that_change_in_each_layer_from_the_top_A": [0.5, 0.32, 0.11, 0.04, 0.02, 0.02], "solution_energy_eV_per_Al": {"r²SCAN+rVV10": 0.683, "r²SCAN": 0.622, "PBEsol": 0.61, "LDA": 0.694, "one-shot HSE06": 0.706, "methods_agree_on_the_sign": "yes"}, "change_from_the_undoped_film_in_the_top's_vacuum_over_the_bottom's_eV": {"r²SCAN+rVV10": -0.22, "r²SCAN": -0.22, "PBEsol": -0.21, "LDA": -0.22}, "the_film's_own_edges_eV": {"r²SCAN+rVV10": {"top": {"ionisation_energy": 6.94, "electron_affinity": 2.38}, "bottom": {"ionisation_energy": 7.16, "electron_affinity": 2.6}, "gap": 4.56}, "one-shot HSE06": {"top": {"ionisation_energy": 7.69, "electron_affinity": 1.89}, "bottom": {"ionisation_energy": 7.91, "electron_affinity": 2.11}, "gap": 5.8}}, "r²SCAN+rVV10_sites": [{"what": "Al", "depth_under_the_top_layer_A": 3.19, "coordination": 4.6, "bond_A": 1.85, "bader_charge_e": 2.5}, {"what": "H", "depth_under_the_top_layer_A": 1.72, "distances_to_those_before_A": [2.15]}]}, "in the middle": {"search": "PET-MAD relaxed 628 starts, of which 414 left the phase, and r²SCAN+rVV10 relaxed 6. Of PET-MAD's starts, 8 came from the forms that like dopants or hosts take. The others ended -0.87 (out of the phase), -0.27 (out of the phase), -0.11 (out of the phase), +0.06 and +0.09 eV from this one.", "r²SCAN+rVV10_change_in_the_bonds_far_from_them_A": 0.16, "that_change_in_each_layer_from_the_top_A": [0.02, 0.04, 0.11, 0.33, 0.4, 0.44], "solution_energy_eV_per_Al": {"r²SCAN+rVV10": 1.143, "r²SCAN": 1.074, "PBEsol": 1.006, "LDA": 1.036, "one-shot HSE06": 1.137, "methods_agree_on_the_sign": "yes"}, "change_from_the_undoped_film_in_the_top's_vacuum_over_the_bottom's_eV": {"r²SCAN+rVV10": 0.04, "r²SCAN": 0.03, "PBEsol": 0.05, "LDA": 0.05}, "the_film's_own_edges_eV": {"r²SCAN+rVV10": {"top": {"ionisation_energy": 7.16, "electron_affinity": 2.62}, "bottom": {"ionisation_energy": 7.12, "electron_affinity": 2.58}, "gap": 4.54}, "one-shot HSE06": {"top": {"ionisation_energy": 7.9, "electron_affinity": 2.12}, "bottom": {"ionisation_energy": 7.86, "electron_affinity": 2.08}, "gap": 5.79}}, "r²SCAN+rVV10_sites": [{"what": "Al", "depth_under_the_top_layer_A": 8.54, "coordination": 4.6, "bond_A": 1.855, "bader_charge_e": 2.5}, {"what": "H", "depth_under_the_top_layer_A": 10.01, "distances_to_those_before_A": [2.07]}]}}, "r²SCAN+rVV10_structure_with_the_dopants_in_the_top_layer": {"cell_A": [[7.131, 0.0, 0.0], [3.565, 6.269, 0.0], [0.0, 0.0, 32.0]], "fractional_positions": {"H": "0.6946 0.4413 0.7806", "O": "0.6367 0.3796 0.7612; 0.9840 0.4076 0.7492; 0.1372 0.7914 0.7401; 0.5910 0.7992 0.7241; 0.7576 0.0207 0.7108; 0.3465 0.3841 0.6997; 0.2207 0.0805 0.6920; 0.7402 0.3998 0.6817; 0.9564 0.6263 0.6598; 0.3374 0.6913 0.6562; 0.5052 0.0770 0.6453; 0.9657 0.0685 0.6286; 0.1454 0.2832 0.6061; 0.6404 0.7229 0.6044; 0.5638 0.3699 0.5997; 0.0958 0.6803 0.5897; 0.2876 0.9173 0.5630; 0.6869 0.9939 0.5627; 0.8357 0.3968 0.5529; 0.3101 0.3769 0.5322; 0.9761 0.0361 0.5114; 0.4895 0.5872 0.5107; 0.9053 0.6832 0.5066; 0.4320 0.9948 0.4967; 0.0227 0.3082 0.4711; 0.6304 0.2244 0.4693; 0.1758 0.7112 0.4601; 0.6503 0.6903 0.4399; 0.3153 0.3492 0.4192; 0.8313 0.8976 0.4178; 0.2468 0.9974 0.4140; 0.7720 0.3101 0.4036; 0.3620 0.6192 0.3787; 0.9747 0.5351 0.3762; 0.5151 0.0302 0.3676; 0.9887 0.0056 0.3479; 0.6526 0.6668 0.3274; 0.1741 0.2091 0.3243; 0.5875 0.3107 0.3206; 0.1138 0.6221 0.3110; 0.3054 0.8475 0.2859; 0.7027 0.9359 0.2858; 0.8531 0.3488 0.2745; 0.3270 0.3155 0.2547; 0.9773 0.0019 0.2339; 0.4948 0.5278 0.2324; 0.9302 0.6208 0.2272; 0.4382 0.9413 0.2194", "Hf": "0.9375 0.1747 0.7221; 0.9330 0.6747 0.7218; 0.4412 0.6155 0.7167; 0.2987 0.4367 0.6331; 0.3027 0.9547 0.6264; 0.8193 0.4064 0.6208; 0.8178 0.8976 0.6200; 0.6332 0.7497 0.5363; 0.6459 0.2624 0.5325; 0.1524 0.2108 0.5291; 0.1650 0.7156 0.5279; 0.9735 0.0630 0.4431; 0.9877 0.5734 0.4399; 0.4943 0.5214 0.4367; 0.5076 0.0285 0.4351; 0.3140 0.3750 0.3511; 0.3293 0.8848 0.3483; 0.8317 0.8366 0.3434; 0.8484 0.3465 0.3414; 0.6590 0.2165 0.2575; 0.1818 0.1272 0.2541; 0.6480 0.6993 0.2537; 0.1672 0.6594 0.2500", "Al": "0.4768 0.0863 0.7026"}}, "notes_on_the_results": {"doubts": ["No film that was relaxed with the dopants in the top layer keeps its phase: the bonds far from them change by 0.49 Å. So the values there, and the segregation energies that count from them, include that rearrangement of the film, and depend on the search.", "The film with the dopants in the second layer is only metastable. Another, in which the bonds far from them change by 0.47 Å, lies 0.55 eV a cell lower in r²SCAN+rVV10. No barrier towards the lower film was calculated, so this one may only rest on a shoulder on the way there.", "PET-MAD hasn't shown that the film with the dopants in the second layer returns to its phase with the host's own atoms put back, so its values may include a lasting rearrangement of the host.", "The film with the dopants in the middle is only metastable. Another, in which the bonds far from them change by 0.46 Å, lies 0.87 eV a cell lower in r²SCAN+rVV10. No barrier towards the lower film was calculated, so this one may only rest on a shoulder on the way there.", "With the dopants in the middle, a lower form only narrowly fails our mark for keeping the phase, so the values that count from there shouldn't be compared with like films'.", "With the dopants in the middle, the bonds of a face's layer change by 0.44 Å, though the film passes our mark, so the values that count from it include that rearrangement.", "The undoped film may have such a lower form too, whether or not its own record has found one, so this doesn't show that the dopants cause it."]}, "run_times": ["a crystal's r²SCAN+rVV10 relaxation in VASP, with steps from PET-MAD, 2 runs (10 to 12 atoms): 264 to 385 s each on 8 vCPUs (AMD EPYC).", "a search of the faces with the learned potential PET-MAD, 2 runs (72 atoms): 217 to 561 s each on 16 vCPUs (AMD EPYC).", "a film's r²SCAN+rVV10 relaxation in VASP, with steps from PET-MAD, 28 runs (72 to 73 atoms): 625 to 3,368 s each on 16 vCPUs (AMD EPYC, Intel Xeon).", "a search of the dopants' sites with the learned potential PET-MAD, 12 runs (73 atoms): 298 to 717 s each on 32 vCPUs (AMD EPYC, Intel Xeon).", "a search of the dopants' sites with the learned potential PET-MAD, 7 runs (73 atoms): 31 to 194 s each on 8 vCPUs (AMD EPYC, Intel Xeon).", "a film's single points in VASP, in r²SCAN+rVV10, r²SCAN, PBEsol and the LDA, with Bader's charges by critic2, 4 runs (72 to 73 atoms): 1,154 to 1,618 s each on 16 vCPUs (AMD EPYC, Intel Xeon).", "a film's one-shot HSE06 single point in VASP, after one in r²SCAN+rVV10, 4 runs (72 to 73 atoms): 1,028 to 1,479 s each on 32 vCPUs (AMD EPYC, Intel Xeon).", "a crystal's single points in VASP, in r²SCAN+rVV10, r²SCAN, PBEsol and the LDA, with Bader's charges by critic2, 2 runs (10 to 12 atoms): 244 to 283 s each on 8 vCPUs (AMD EPYC).", "a crystal's one-shot HSE06 single point in VASP, after one in r²SCAN+rVV10, 3 runs (10 to 12 atoms): 135 to 234 s each on 8 vCPUs (AMD EPYC).", "a crystal's r²SCAN+rVV10 relaxation in VASP, with steps from PET-MAD (12 atoms): 473 s on 16 vCPUs (AMD EPYC).", "a crystal's single points in VASP, in r²SCAN+rVV10, r²SCAN, PBEsol and the LDA, with Bader's charges by critic2 (12 atoms): 176 s on 16 vCPUs (AMD EPYC).", "a molecule's r²SCAN+rVV10 relaxation in VASP, and its single points in the other functionals (3 atoms): 457 s on 16 vCPUs (AMD EPYC)."]}